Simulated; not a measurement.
{"formula": "YRh2Ga3", "space_group": "Cmcm", "property": "optical response and colour of a metal", "method": {"name": "r²SCAN", "program": "dft", "known_error": "In our tests on 21 metals, its reflectance near 633 nm missed the measured one by 4 percentage points in the median, but by 19 to 28 in copper, TiN and AuAl₂, and in an earlier test by 38 in VN."}, "notes": ["The spectrum is that of independent particles, without local fields or spin–orbit coupling. The free electrons' damping isn't calculated, but taken as 0.1 eV. The transitions between bands are smeared by 0.1 eV, and their lifetimes, which would smooth peaks and dips, are left out.", "A reflectance is a flat surface's at normal incidence, and the colour is that of its mirror reflection in daylight. They and ε are means over polarisations. The film is free-standing and has that mean ε, and the sunlight is AM1.5G. The sphere is far smaller than the wavelength, and a value for a range is a mean over photon energy.", "The lowest plasmon is taken as the first energy at which ε₁ rises through zero with an ε₂ under 2, or under 5 if that zero is sharp. The strongest peak of energy loss can lie far higher. Over 8 eV ε₁ often grazes zero, so the plasmon can be many eV wide, and another zero could have counted. Its energy hasn't been tested against measurement."], "values": {"unscreened_plasma_energy_of_free_electrons_eV": 4.3, "least_unscreened_plasma_energy_over_polarisations_eV": 3.6, "polarisation_of_plasmon_and_onset": "along b", "lowest_plasmon_eV": 14.42, "interband_onset_eV": null, "reflectance_percent": {"450 nm": 40, "550 nm": 49, "633 nm": 61, "650 nm": 60}, "permittivity_at_633_nm": {"ε1": -7.7, "ε2": 17}, "interband_ε2": {"0.5 eV": 38, "0.75 eV": 44, "1 eV": 37, "1.25 eV": 26, "1.5 eV": 22, "2 eV": 15, "3 eV": 10, "5 eV": 9.1}, "plasmonic_quality_−ε1/ε2_at_633_nm": 0.46, "colour_CIELAB": {"L*": 77, "a*": 6, "b*": 12, "C*": 13}, "sunlight_absorbed_by_an_opaque_piece_percent": 43, "daylight_through_a_10_nm_film_percent": 38, "width_of_hyperbolic_range_eV": 0.0, "absorption_of_a_small_sphere_in_water_um2_per_um3": {"400 to 700 nm": 20, "700 to 1350 nm": 5.3}, "mean_interband_ε2_from_800_to_2500_nm": 34}, "structure": {"cell": {"a": 9.279, "b": 7.853, "c": 5.65}, "sites": [["Y", "4c", 0, 0.1424, 0.25], ["Rh", "8e", 0.278, 0, 0], ["Ga", "4c", 0, 0.5214, 0.25], ["Ga", "8g", 0.1663, 0.7797, 0.25]], "relaxed_in": "r²SCAN", "starting_structure": "a calculated one from the Alexandria database"}, "ground_state": {"method": "r²SCAN", "program": "dft", "energy_above_hull_meV_per_atom": 46, "magnetic_order": "none"}, "notes_on_the_results": {"notes": ["The free electrons' plasma energy is 4.30 eV (4.2 along a, 5.0 along b and 3.6 along c). The plasmon is given for light polarised along b, where the crystal conducts best. That polarisation's ε₁ first rises through zero at 2.90 eV, but with an ε₂ of 9.4 that is too damped to count as a plasmon. The lowest zero that is sharp, or has little loss, is the plasmon at 14.42 eV.", "For light polarised along b, the ε₂ of the transitions between bands is already over 1 at 0.3 eV, the lowest energy that is looked at, so no onset is given. A clear window, in which it stays under 1 just above the plasmon, is looked for only where the plasmon lies under 5 eV.", "At 633 nm, by axis, ε is −13 + 22i along a, −9.4 + 13i along b and −0.31 + 14i along c. Depending on the polarisation, it reflects 69% along a, 65% along b and 48% along c, a contrast of 20 points by the unrounded values.", "The absorption of a small sphere of it in water has no strong, clear peak between 0.5 and 5 eV, but rises to 48 μm² per μm³ by 5 eV. The sphere's plasmon needs ε₁ near −3.5 and a small ε₂.", "From 4.60 eV to 5.83 eV, ε₁ is negative for one polarisation and positive for another, and that is the widest of several such stretches. But to count as hyperbolic it has to be larger in size than ε₂ in both, and no such range is 0.05 eV wide. Within that stretch it comes nearest at 5.04 eV, where ε is 1.1 + 8.4i along a, −1.9 + 8.5i along b and 2.2 + 10i along c."]}, "run_times": {"this_property": ["r²SCAN single point with independent-particle optics (12 atoms, 288 k-points, 178 bands, k·p interpolation between the k-points): 3.8 min on 4 vCPUs (Intel Xeon)."]}}